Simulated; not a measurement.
{"material": "amorphous SiO₂/largely crystalline HfO₂ with an oxide layer of 75% Y and 25% P", "family": "dipole layers between amorphous silica and largely crystalline hafnia", "design": {"dopant": "P", "codopant": "Y", "share": 75}, "added_cations_1e14_per_cm2": {"P": 1.81, "Y": 5.44}, "method": "Learned potentials made this structure. NEP89 quenched the two films, and PET-MAD relaxed them, and then, with every mass set to 25 u, melted the middle of the stack at 5000 K, held it at 3200 K for 4.5 ps, cooled it to 1400 K in 9 ps and then to 100 K, and relaxed it. r²SCAN at 500 eV (PAW, Γ point, dipole correction) then relaxed it for up to 12 steps, towards 0.12 eV/Å. Atoms tagged 0 stayed where the potentials put them, and those tagged 2 moved as one body. The undoped stacks' and crystalline oxides' values were calculated beforehand in the DFT code, with the same PAW files. A threshold shift is the vacuum step of a blank, which is the same stack with a layer of HfO₂, less this stack's. In trials with P alone, no chain of bonds joined the silica to the hafnia in 3 of 16 cells. The shift of such a cell is that of two separate faces with the oxide between them, and not of a bonded gate stack.", "check_against_measurements": "This method missed its check: for six elements, differences between mean shifts were 0.32 V off, where 0.25 was allowed and predicting no change gives 0.44. That supports a large change's direction, and not its size. The other quantities are unchecked. No measured shift was compared for P. Measured with Y alone, in other stacks: −0.14 V for 0.1 nm of its oxide, and −0.22 V for 0.7 nm (Zheng et al., IEEE Transactions on Electron Devices, 2022).", "limits": "There is no silicon channel, gate metal or fixed charge, and the layer was put at the interface by hand. The potentials have no explicit long-range electrostatics. PET-MAD's energies favour large dipoles more than r²SCAN's do, so it probably exaggerates differences between layers. The slab's free faces can set its gap. The melt's height is fixed by an assumed volume for each oxide, which the added thickness mostly repeats.", "note": "This is one small glass. Its step scatters from glass to glass by 0.6 to 1.2 V, depending on the layer, so only the mean of many is a prediction. A state's shares are as the DFT code divides it among the atoms, and another division would give other shares.", "zero_of_the_shifts": "The blank only adds HfO₂ to HfO₂, which should shift nothing, yet its vacuum step lies 0.26 ± 0.05 V from that of the stack with no layer, for an unknown cause. So the zero of these shifts is unsure by about that much, and those from the blank were mostly more negative than the measured ones.", "threshold_shift_of_all_cells_V": {"mean": -0.339, "standard_error": 0.076, "cells": 128, "mean_from_the_stack_with_no_layer": -0.074}, "r2SCAN": {"vacuum_step_hafnia_less_silica_eV": -0.784, "slab_gap_eV": 4.36, "highest_filled_state_shares": {"O": 0.96, "Si": 0.0, "Hf": 0.04, "Y": 0.0, "P": 0.0}, "lowest_empty_state_shares": {"O": 0.55, "Si": 0.01, "Hf": 0.4, "Y": 0.04, "P": 0.0}, "threshold_shift_V": -0.387, "largest_force_left_eV_per_angstrom": 0.097, "dopants": {"P": {"effective_coordination_number": 3.99, "oxygen_bond_angstrom": 1.548, "share_of_its_oxygens_on_Si": 0.0, "share_of_its_oxygens_on_Hf": 0.62}, "Y": {"effective_coordination_number": 5.08, "oxygen_bond_angstrom": 2.269, "share_of_its_oxygens_on_Si": 0.37, "share_of_its_oxygens_on_Hf": 0.56}}, "Si_O_Si_bridges": 44, "oxygens_on_one_Si": 8, "O_O_bonds": 0}, "structure_from_the_learned_potentials": {"cell_angstrom": [10.5, 10.5, 29.0], "elements": "O O O O O Si Si O O O O O O O Si O O Si O O O Si Si Si Si O O Si O O O Si O Si O O O O O O O Si O O O Si O Si O O Si Si O O Si O Si O O Si Si O O O Si O Si O O Si O Si Hf Hf Hf Hf Hf O O O O Hf O O Hf O Hf Hf Hf O O O O Hf O Hf O O O O O O O O O O O O O O O Hf Hf O Hf O Hf O O O Hf O Hf O O O O Hf O Hf O Hf Hf Hf O O O O O O O O O Hf O O Y O O Y O Y O O Y O O Y O O O O Y O P P", "tags": "1110111100111110000111101000101100000110110110000100000100101100011000012121212121222121221112221112222122112112122122121111221111112122122122111111111111111111111111", "positions_angstrom": [[2.91, 8.82, 12.961], [2.392, 7.305, 10.153], [2.123, 4.645, 9.92], [6.349, 4.383, 5.6], [6.693, 8.901, 9.241], [3.061, 5.884, 10.537], [6.65, 4.063, 12.512], [4.958, 8.762, 11.326], [3.03, 7.819, 5.953], [0.044, 4.913, 8.331], [10.418, 0.347, 9.696], [8.238, 3.929, 12.181], [10.209, 9.637, 11.984], [6.257, 3.522, 9.66], [3.58, 9.654, 11.759], [4.617, 9.996, 6.121], [5.6, 1.878, 5.607], [1.66, 4.864, 8.387], [2.139, 3.711, 7.355], [3.145, 5.555, 12.102], [7.741, 8.503, 11.596], [5.93, 5.125, 9.886], [2.46, 8.681, 9.254], [7.954, 4.515, 5.865], [6.475, 9.219, 10.836], [3.749, 8.804, 8.302], [10.024, 2.492, 7.286], [2.183, 3.877, 5.734], [3.989, 2.226, 9.896], [4.959, 3.397, 7.68], [0.331, 3.838, 11.822], [9.425, 3.203, 11.337], [3.728, 3.622, 5.304], [8.817, 10.15, 6.001], [9.662, 0.844, 5.269], [1.021, 2.878, 5.139], [1.15, 9.013, 8.299], [6.043, 7.953, 13.832], [6.7, 6.281, 9.055], [2.187, 6.271, 7.792], [6.4, 4.587, 14.01], [5.657, 1.027, 12.519], [5.723, 0.973, 8.079], [9.607, 8.363, 9.78], [2.661, 9.782, 10.426], [6.803, 7.678, 8.151], [1.872, 5.429, 5.325], [10.202, 9.527, 8.783], [5.679, 7.827, 6.982], [4.063, 0.688, 12.177], [5.149, 3.364, 6.052], [10.038, 2.383, 5.658], [9.385, 9.998, 7.502], [8.171, 4.303, 7.48], [5.798, 0.552, 6.497], [6.503, 0.288, 11.31], [9.48, 3.697, 8.228], [8.848, 3.365, 5.118], [9.335, 1.63, 11.683], [4.233, 8.568, 6.787], [9.355, 8.308, 11.394], [9.158, 3.284, 9.737], [7.244, 10.468, 6.117], [8.555, 5.945, 5.348], [9.135, 7.288, 6.067], [4.397, 5.618, 9.685], [5.231, 2.4, 8.904], [8.223, 7.359, 7.426], [0.26, 7.228, 6.245], [1.817, 6.752, 6.28], [8.934, 8.699, 5.266], [0.014, 0.608, 11.292], [1.054, 1.349, 23.445], [7.598, 4.338, 15.599], [3.649, 3.099, 22.361], [2.389, 8.673, 19.642], [8.897, 6.599, 22.337], [3.79, 2.97, 20.078], [2.532, 4.848, 22.065], [3.964, 6.956, 15.742], [7.777, 4.85, 22.053], [2.578, 3.064, 18.418], [5.02, 3.103, 23.834], [7.462, 10.093, 23.871], [6.314, 1.347, 23.457], [8.81, 10.092, 20.22], [3.65, 6.601, 22.358], [8.102, 2.763, 18.312], [8.895, 10.099, 22.336], [2.206, 3.096, 23.882], [1.836, 6.813, 20.145], [8.673, 8.276, 17.857], [9.237, 5.405, 15.016], [6.314, 4.849, 23.454], [10.264, 3.098, 23.812], [1.058, 4.846, 23.447], [3.342, 7.992, 18.017], [1.125, 4.173, 19.08], [5.866, 0.459, 14.015], [5.059, 1.355, 21.875], [5.059, 8.349, 21.874], [7.463, 6.599, 23.868], [2.205, 6.599, 23.874], [3.723, 10.099, 20.218], [7.778, 8.348, 22.05], [10.306, 1.352, 21.856], [6.924, 6.378, 16.444], [9.051, 2.806, 20.114], [10.307, 8.353, 21.857], [1.957, 3.931, 14.374], [1.457, 1.552, 18.987], [6.316, 8.346, 23.452], [8.99, 6.778, 16.616], [7.462, 3.1, 23.87], [1.058, 8.35, 23.445], [6.128, 7.945, 18.973], [3.647, 10.102, 22.357], [5.018, 10.102, 23.829], [8.619, 4.591, 17.498], [2.204, 10.1, 23.878], [5.404, 7.634, 17.143], [8.956, 6.644, 20.158], [4.822, 1.294, 19.716], [9.494, 1.4, 17.929], [10.265, 6.6, 23.812], [5.018, 6.6, 23.834], [0.849, 9.658, 19.033], [7.13, 9.254, 14.7], [8.93, 8.224, 15.129], [2.071, 7.226, 16.462], [6.608, 1.591, 19.022], [0.297, 5.802, 19.592], [8.895, 3.1, 22.337], [10.202, 1.065, 19.805], [2.531, 1.351, 22.062], [10.306, 4.847, 21.86], [3.947, 2.561, 15.098], [2.533, 8.353, 22.064], [5.057, 4.854, 21.874], [1.477, 9.055, 16.046], [10.262, 10.105, 23.811], [7.778, 1.348, 22.059], [1.33, 6.886, 14.614], [7.949, 8.318, 19.621], [3.027, 4.355, 16.71], [0.412, 6.556, 17.596], [5.479, 1.273, 16.197], [1.401, 1.184, 11.807], [4.025, 1.462, 17.875], [4.177, 7.059, 13.556], [8.407, 0.137, 13.708], [0.349, 8.849, 14.1], [5.818, 9.349, 16.324], [7.771, 0.544, 15.987], [2.699, 2.779, 11.538], [1.805, 2.346, 16.409], [10.239, 0.601, 15.184], [0.268, 5.316, 13.487], [6.117, 5.241, 11.517], [8.628, 2.573, 14.782], [6.657, 3.008, 16.746], [10.004, 7.194, 12.351], [0.907, 0.427, 17.05], [5.812, 2.643, 12.371], [2.707, 3.327, 15.563], [8.774, 1.046, 14.908]]}, "structure_after_r2SCAN": {"cell_angstrom": [10.5, 10.5, 29.0], "elements": "O O O O O Si Si O O O O O O O Si O O Si O O O Si Si Si Si O O Si O O O Si O Si O O O O O O O Si O O O Si O Si O O Si Si O O Si O Si O O Si Si O O O Si O Si O O Si O Si Hf Hf Hf Hf Hf O O O O Hf O O Hf O Hf Hf Hf O O O O Hf O Hf O O O O O O O O O O O O O O O Hf Hf O Hf O Hf O O O Hf O Hf O O O O Hf O Hf O Hf Hf Hf O O O O O O O O O Hf O O Y O O Y O Y O O Y O O Y O O O O Y O P P", "tags": "1110111100111110000111101000101100000110110110000100000100101100011000012121212121222121221112221112222122112112122122121111221111112122122122111111111111111111111111", "positions_angstrom": [[2.992, 8.807, 12.93], [2.39, 7.312, 10.135], [2.143, 4.648, 9.905], [6.349, 4.383, 5.6], [6.732, 8.902, 9.226], [3.058, 5.89, 10.52], [6.751, 4.037, 12.478], [5.035, 8.724, 11.326], [3.03, 7.819, 5.953], [0.044, 4.913, 8.331], [10.449, 0.338, 9.695], [8.335, 3.952, 12.121], [10.292, 9.561, 11.924], [6.283, 3.528, 9.633], [3.667, 9.644, 11.73], [4.617, 9.996, 6.121], [5.6, 1.878, 5.607], [1.66, 4.864, 8.387], [2.139, 3.711, 7.355], [3.116, 5.591, 12.088], [7.825, 8.448, 11.574], [5.941, 5.12, 9.883], [2.461, 8.69, 9.249], [7.954, 4.515, 5.865], [6.557, 9.178, 10.826], [3.749, 8.804, 8.302], [10.024, 2.492, 7.286], [2.183, 3.877, 5.734], [4.022, 2.252, 9.938], [4.959, 3.397, 7.68], [0.433, 3.75, 11.739], [9.491, 3.164, 11.305], [3.728, 3.622, 5.304], [8.817, 10.15, 6.001], [9.662, 0.844, 5.269], [1.021, 2.878, 5.139], [1.15, 9.013, 8.299], [6.253, 7.884, 13.757], [6.704, 6.288, 9.061], [2.187, 6.271, 7.792], [6.541, 4.559, 13.976], [5.782, 0.986, 12.477], [5.723, 0.973, 8.079], [9.615, 8.334, 9.73], [2.729, 9.783, 10.415], [6.803, 7.678, 8.151], [1.872, 5.429, 5.325], [10.202, 9.527, 8.783], [5.679, 7.827, 6.982], [4.178, 0.655, 12.165], [5.149, 3.364, 6.052], [10.038, 2.383, 5.658], [9.385, 9.998, 7.502], [8.171, 4.303, 7.48], [5.798, 0.552, 6.497], [6.594, 0.25, 11.247], [9.48, 3.697, 8.228], [8.848, 3.365, 5.118], [9.394, 1.601, 11.667], [4.233, 8.568, 6.787], [9.437, 8.24, 11.347], [9.179, 3.24, 9.719], [7.244, 10.468, 6.117], [8.555, 5.945, 5.348], [9.135, 7.288, 6.067], [4.414, 5.633, 9.703], [5.234, 2.402, 8.912], [8.223, 7.359, 7.426], [0.26, 7.228, 6.245], [1.817, 6.752, 6.28], [8.934, 8.699, 5.266], [0.065, 0.563, 11.295], [1.367, 1.342, 23.235], [7.881, 4.309, 15.453], [3.961, 3.092, 22.15], [2.671, 8.643, 19.489], [9.21, 6.592, 22.127], [4.063, 2.954, 19.844], [2.845, 4.841, 21.854], [4.24, 6.884, 15.62], [8.09, 4.843, 21.842], [2.869, 3.002, 18.163], [5.332, 3.096, 23.624], [7.774, 10.086, 23.66], [6.626, 1.341, 23.246], [9.118, 10.088, 20.014], [3.962, 6.594, 22.147], [8.377, 2.738, 18.145], [9.208, 10.092, 22.126], [2.518, 3.09, 23.671], [2.129, 6.768, 19.973], [9.002, 8.276, 17.664], [9.535, 5.35, 14.862], [6.627, 4.842, 23.244], [10.576, 3.092, 23.602], [1.371, 4.84, 23.237], [3.635, 7.928, 17.882], [1.467, 4.148, 18.858], [6.049, 0.36, 13.933], [5.371, 1.348, 21.665], [5.372, 8.342, 21.663], [7.775, 6.592, 23.658], [2.517, 6.592, 23.664], [4.007, 10.08, 20.016], [8.091, 8.342, 21.839], [10.618, 1.346, 21.645], [7.23, 6.351, 16.293], [9.35, 2.806, 19.925], [10.619, 8.346, 21.647], [2.267, 3.668, 14.022], [1.733, 1.521, 18.737], [6.628, 8.34, 23.242], [9.289, 6.751, 16.449], [7.775, 3.093, 23.66], [1.37, 8.343, 23.234], [6.455, 7.882, 18.816], [3.96, 10.095, 22.146], [5.331, 10.095, 23.618], [8.9, 4.563, 17.337], [2.516, 10.093, 23.668], [5.688, 7.57, 17.012], [9.27, 6.63, 19.953], [5.096, 1.274, 19.524], [9.763, 1.388, 17.742], [10.577, 6.593, 23.601], [5.331, 6.594, 23.623], [1.145, 9.628, 18.862], [7.392, 9.173, 14.579], [9.22, 8.168, 14.948], [2.354, 7.168, 16.344], [6.884, 1.536, 18.834], [0.602, 5.736, 19.436], [9.208, 3.093, 22.127], [10.499, 1.059, 19.605], [2.843, 1.344, 21.852], [10.619, 4.84, 21.649], [4.268, 2.436, 14.89], [2.846, 8.346, 21.854], [5.369, 4.847, 21.664], [1.771, 8.99, 15.894], [10.575, 10.098, 23.6], [8.09, 1.342, 21.849], [1.626, 6.798, 14.498], [8.278, 8.3, 19.425], [3.233, 4.254, 16.385], [0.694, 6.504, 17.434], [5.79, 1.199, 16.077], [1.452, 1.095, 11.855], [4.307, 1.414, 17.685], [4.381, 7.017, 13.46], [8.565, 0.099, 13.558], [0.7, 8.782, 13.935], [6.122, 9.282, 16.222], [8.05, 0.477, 15.856], [2.704, 2.747, 11.632], [2.099, 2.192, 16.138], [10.476, 0.517, 14.97], [0.542, 5.3, 13.332], [6.142, 5.212, 11.517], [8.881, 2.506, 14.622], [6.945, 2.975, 16.584], [10.156, 7.107, 12.224], [1.131, 0.348, 16.854], [5.983, 2.592, 12.335], [2.991, 3.16, 15.287], [9.01, 0.981, 14.742]]}, "run_times": ["melt and quench of 2 cells with the learned potential PET-MAD, 64 runs (166 atoms): 2,109 to 5,119 s each on 4 vCPUs (AMD EPYC, Intel Xeon).", "r²SCAN relaxation, 128 runs (166 atoms): 110 to 1,414 s each on 16 vCPUs (AMD EPYC, Intel Xeon).", "HSE06 single point, 4 runs (166 atoms): 738 to 1,141 s each on 16 vCPUs (Intel Xeon)."]}